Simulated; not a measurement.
{"formula": "SrZn2In3", "space_group": "C2/m", "property": "relaxed structure and formation energy", "method": {"name": "r²SCAN", "program": "dft", "known_error": "On alloys and other crystals with few anions or none in our tests, it missed measured formation enthalpies by 0.05 eV per atom and volumes by 1.5% on average. Its competing phases and elements may have used any of our builds. Put on one zero, their energies agreed within 0.13 meV per atom in nine of ten, but about one magnetic run in fifty ended in another state."}, "notes": ["The hull is built from a list of measured and predicted phases of these elements, in the same method. Most of those were relaxed by a learned potential and then loosely by DFT, which in a few left the potential's cell as it was.", "The states at the Fermi level are averaged over about 0.1 eV.", "A label such as Zn1 counts that element's sites, in the structure's order.", "The formation energy is relative to fcc Sr (ferromagnetic in r²SCAN, unlike the real metal; the moments lower that metal by about 8 meV per Sr atom), hcp Zn and tetragonal In.", "Our list of phases has no other structure of this formula, so none was compared."], "caution": "Some of these results are doubtful; see the notes after them.", "values": {"formation_energy_eV_per_atom": -0.285, "energy_above_hull_meV_per_atom": 80, "cohesive_energy_eV_per_atom": 2.27, "band_gap_eV": 0.0, "states_at_fermi_level_per_eV_per_atom": 0.33, "unenhanced_sommerfeld_coefficient_mJ_per_K2_per_mol_of_atoms": 0.78, "density_g_per_cm3": 6.39, "volume_Å3_per_atom": 24.39, "magnetic_order": "none", "dimensions_of_bonding": 3, "is_polar": false, "nearest_neighbours_Å": {"Zn–Zn": 2.43, "Zn–In": 2.72, "Sr–Zn": 3.38}, "neighbours": {"Sr": "7 Zn at 3.38 to 3.91 Å and 8 In at 3.39 to 3.91 Å", "Zn1": "7 In (6 at 2.73 to 2.99 and 1 at 3.44 Å) and 3 Sr (2 at 3.50 and 1 at 3.91 Å)", "Zn2": "1 Zn at 2.43 Å, 4 In (1 at 2.72 and 3 at 2.79 Å) and 4 Sr (2 at 3.38 and 2 at 3.46 Å)", "In1": "4 Zn (2 at 2.79, 1 at 2.99 and 1 at 3.44 Å), 5 In (1 at 2.91 and 4 at 3.24 Å) and 2 Sr at 3.59 and 3.66 Å", "In2": "4 Zn (1 at 2.78, 1 at 2.79 and 2 at 2.94 Å), 5 In (1 at 3.14, 2 at 3.24 and 2 at 3.27 Å) and 3 Sr (2 at 3.60 and 1 at 3.91 Å)", "In3": "3 Zn (1 at 2.72 and 2 at 2.73 Å), 3 In (1 at 3.14 and 2 at 3.24 Å) and 3 Sr (1 at 3.39 and 2 at 3.49 Å)"}, "lowest_mixture_of_other_formulas": [{"formula": "SrZnIn3", "space_group": "I4mm", "share_of_atoms": 0.678, "formation_energy_eV_per_atom": -0.421, "structure_is_from": "the Materials Project"}, {"formula": "Sr4Zn51", "space_group": "R-3", "share_of_atoms": 0.213, "formation_energy_eV_per_atom": -0.219, "structure_is_from": "the Materials Project"}, {"formula": "SrIn6", "space_group": "P4/nbm", "share_of_atoms": 0.108, "formation_energy_eV_per_atom": -0.297, "structure_is_from": "Alexandria"}], "energy_above_that_mixture_meV_per_atom": 80}, "structure": {"cell": {"a": 18.329, "b": 4.544, "c": 8.476, "beta": 124}, "sites": [["Sr", "4i", 0.1472, 0, 0.2037], ["Zn", "4i", 0.1888, 0, 0.7091], ["Zn", "4i", 0.4885, 0, 0.1281], ["In", "4i", 0.0218, 0, 0.6937], ["In", "4i", 0.3273, 0, 0.0915], ["In", "4i", 0.3697, 0, 0.505]], "relaxed_in": "r²SCAN", "before_relaxation": {"source": "a calculated one from the Alexandria database", "space_group": "C2/m", "cell": {"a": 17.423, "b": 4.808, "c": 7.746, "beta": 113.15}, "sites": [["Sr", "4i", 0.1274, 0, 0.1849], ["Zn", "4i", 0.2245, 0, 0.684], ["Zn", "4i", 0.4885, 0, 0.1537], ["In", "4i", 0.0545, 0, 0.6957], ["In", "4i", 0.3146, 0, 0.0813], ["In", "4i", 0.3574, 0, 0.4993]]}}, "notes_on_the_results": {"notes": ["DFT reaches this structure both by itself and after a learned potential has taken the relaxation's first steps. No distortion of lower symmetry was looked for, except any that an order of spins or orbitals brings, so the crystal may be unstable against one.", "The crystal's relaxation moved far from the starting structure.", "No lower state came from starting with parallel spins."]}, "run_times": {"relaxation_and_ground_state": ["The learned potential PET-MAD, first guess at the structure, which DFT may not use (12 atoms): 18 s on 4 vCPUs (AMD EPYC).", "r²SCAN single point, 3 runs (12 atoms): from 14 s to 26 s (both of those: 36 k-points, spin-polarised) on 4 vCPUs, summing to 55 s.", "r²SCAN single point, 3 runs (12 atoms): from 8 s (120 k-points, spin-polarised, light settings) to 15 s (324 k-points) on 16 vCPUs, summing to 34 s.", "r²SCAN relaxation, 3 runs (12 atoms): from 10 s (60 k-points, 4 steps) to 23 s (144 k-points, 6 steps) on 16 vCPUs (AMD EPYC), summing to 45 s.", "r²SCAN single point with band energies (12 atoms, 160 k-points, bands at 214 k-points): 27 s on 16 vCPUs (AMD EPYC).", "Together these used 33 vCPU-minutes."]}}